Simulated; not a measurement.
{"formula": "V2Zn2Ga", "space_group": "Cmcm", "property": "magnetic ground state among collinear orders", "method": {"name": "r²SCAN", "program": "dft", "known_error": "On metals of V to Ni other than oxides and halides in our tests, it told rightly whether a magnet has a net moment or is an antiferromagnet in 82 of 96, made strong magnets' net moments 14% too large on average, and gave moments to 13 of 22 that have no magnetic order. Its competing phases and elements may have used any of our builds. Put on one zero, their energies agreed within 0.13 meV per atom in nine of ten, but about one magnetic run in fifty ended in another state."}, "notes": ["The moments are spins alone, and a site's is that within a sphere whose radius is about 0.4 of its atom's shortest bond.", "A label such as V1 counts that element's sites, in the structure's order.", "Plain r²SCAN's moments in the antiferromagnetic metals that we tested were about right where the measured ones are large, but 1 to 2 μB too high where those are about 2 μB or less. Plain r²SCAN also gives moments, small or large, to many metals that have no magnetic order."], "caution": "Some of these results are doubtful; see the notes after them.", "structure": {"cell": {"a": 4.196, "b": 20.728, "c": 3.254}, "sites": [["V", "4c", 0, 0.1466, 0.25], ["V", "4c", 0, 0.7597, 0.25], ["Zn", "4c", 0, 0.5548, 0.25], ["Zn", "4c", 0, 0.9533, 0.25], ["Ga", "4c", 0, 0.3399, 0.25]], "relaxed_in": "r²SCAN", "starting_structure": "a calculated one from the Alexandria database"}, "values": {"magnetic_order": "antiferromagnetic", "kind_of_order_is_decided_in_this_method": true, "net_moment_μB_per_formula_unit": 0.0, "site_moments_μB": {"V1": [1.24, -1.24], "V2": [1.14, -1.14]}, "list_of_orders": [{"order": "the ground state's order (spins opposed in all of the V1–V2 pairs at 2.53 Å, all of the V2–V2 pairs at 2.69 Å, none of the V1–V1 pairs at 3.25 Å and all at 6.29 Å)", "energy_meV_per_magnetic_atom": -30}, {"order": "spins opposed in all of the V1–V2 pairs at 2.53 Å, all of the V2–V2 pairs at 2.69 Å, none of the V1–V1 pairs at 3.25 Å and none at 6.29 Å", "energy_meV_per_magnetic_atom": -16.0}, {"order": "spins opposed in all of the V1–V2 pairs at 2.53 Å, none of the V2–V2 pairs at 2.69 Å, none of the V1–V1 pairs at 3.25 Å and all at 6.29 Å (0.4 to 0.9 μB on V)", "energy_meV_per_magnetic_atom": -4.0}, {"order": "spins opposed in all of the V1–V2 pairs at 2.53 Å, none of the V2–V2 pairs at 2.69 Å, none of the V1–V1 pairs at 3.25 Å and none at 6.29 Å (0.4 to 0.7 μB on V)", "energy_meV_per_magnetic_atom": 0}]}, "ground_state": {"method": "r²SCAN", "program": "dft", "energy_above_hull_meV_per_atom": 53}, "notes_on_the_results": {"notes": ["By their coarse meshes of k-points, the list's energies can be several meV off.", "Spins are opposed in all of the V1–V2 pairs at 2.53 Å and in all of the V2–V2 pairs at 2.69 Å. The spins form alternating (001) layers, 1.6 Å apart. Only some starts reach its moments, and DFT often gives such a metal moments that the real one lacks, so this one's may not be real.", "This is the lowest state found from 18 collinear starts. The list's distances and energies, per V, are from rougher runs with fewer k-points, on one structure close to the final one. With the two compared states relaxed and with the full k-points, this state lies 20 meV per V below the state without moments. The list leaves out further states, from −1.9 up."]}}